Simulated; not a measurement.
{"formula": "Zr3Pd3Sb4", "space_group": "I-43d", "property": "band gap under pressure", "method": {"name": "r²SCAN, from cells of slightly less and more volume with the shape and atoms relaxed, at 0 K", "program": "dft", "known_error": "In our tests of r²SCAN on nine mostly stiff crystals without moments, the gap's dE/d ln V was on average 1.0 eV from the measured one and its dE/dP 7 meV per GPa, though a soft crystal's error per GPa can be many times that."}, "notes": ["The slopes leave out spin–orbit coupling, which can change them."], "caution": "Some of these results are doubtful; see the notes after them.", "values": {"gap_slope_with_pressure_meV_per_GPa": -1.4, "gap_slope_with_log_volume_eV": 0.17, "least_direct_gap_slope_with_log_volume_eV": -1.0, "hydrostatic_bulk_modulus_GPa": 123}, "structure": {"cell": {"a": 9.419}, "sites": [["Zr", "12a", 0.375, 0, 0.25], ["Pd", "12b", 0.875, 0, 0.25], ["Sb", "16c", 0.089, 0.089, 0.089]], "relaxed_in": "r²SCAN", "starting_structure": "a calculated one from the Alexandria database"}, "ground_state": {"method": "r²SCAN", "program": "dft", "energy_above_hull_meV_per_atom": 58, "band_gap_eV": 0.69, "band_gap_with_spin_orbit_eV": 0.63, "magnetic_order": "none"}, "notes_on_the_results": {"notes": ["With 2% less and more volume (steps of 0.02 in ln V), and the shape and atoms relaxed, the pressure changes by +2.58 and −2.34 GPa, which is a bulk modulus of 123 GPa.", "The r²SCAN gap changes by −4 meV when squeezed and by +3 meV when stretched, so dE/d ln V is 0.17 eV and dE/dP is −1.4 meV per GPa.", "The least direct gap changes by +19 meV when squeezed and by −21 meV when stretched, so its dE/d ln V is −1.00 eV and its dE/dP is 8.1 meV per GPa.", "A slope of under 1 eV in the volume is within the method's error, so even its sign is unsure.", "The remaining notes are on the crystal's structure and ground state.", "Without spin–orbit coupling, a narrow gap in r²SCAN of a compound of Sb, Te, Hg or Tl can be too wide as well as too narrow."]}, "run_times": {"this_property": ["r²SCAN relaxation in a fixed cell, 3 runs (20 atoms, 5×5×5 k-mesh): from 12 s (2 steps) to 14 s (3 steps) on 16 vCPUs (AMD EPYC), summing to 40 s.", "r²SCAN single point with band energies, 3 runs (20 atoms, 4×4×4 k-mesh, bands at 11 k-points): 25 to 26 s each on 4 vCPUs (AMD EPYC), summing to 76 s.", "Together these used 16 vCPU-minutes."]}}